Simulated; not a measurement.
{"series": "Crystals of Al2 with 2 ligands bound by 1 C, 2 ligands bound by 1 N, 2 ligands bound by 1 N to 2 metal atoms", "what_changes": "the ligands, or the crystal's form", "about": "These values are gathered from the members' own records, and the series may have further members that aren't given here. A pair of members is compared in the methods that have both. The methods disagree on it if two put it in opposite orders, each by more than any stated margin, and it's otherwise too close to tell if one is within that margin. Signs are counted likewise. A percentage is null where the mean size is within the margin. Agreement between methods doesn't show that they're right.", "quantities": [{"quantity": "the static energy of sublimation, in kJ/mol", "methods_and_checks": ["Plane-wave PAW DFT in VASP 6.6.1, at 520 eV, without spin–orbit coupling. rev-vdW-DF2 relaxed the crystal, with its cell and in its starting symmetry unless a mode at Γ proved clearly unstable, and the free molecule. r²SCAN-D4, r²SCAN+rVV10 and, in all but the dearest crystals, PBE0-D4 are single points on those structures. The compound is taken to stay this crystal and to evaporate whole: melting, other crystal forms, the loss of a ligand and decomposition weren't calculated, so a value doesn't show that it can be sublimed. In a check against measurements, rev-vdW-DF2 met our marks for enthalpies and temperatures, but missed our mark for changes between like compounds. They're mostly halides, carbonyls, cyclopentadienyls and β-diketonates, with no amide or alkoxide. Some vibrations, single points and gases' shapes were redone after its first scores. On 69 measured crystals the enthalpy's mean error was 13% in rev-vdW-DF2, 13% in r²SCAN-D4, 19% in r²SCAN+rVV10 and 11% in PBE0-D4, with biases of +8%, +3%, +17% and +3%. Part of that is the measurements', as two of one compound differ by 13% on average, in the 39 that have several. In rev-vdW-DF2 the change between 92 like pairs was off by 14 kJ/mol (81% of its mean size), with the right sign in 40 of the 53 changes of 10 kJ/mol or more. On 29, the kelvins at which a measured pressure is reached were off by 8%, 12%, 8% and 12%, in that order of methods, and the pressures by a mean 1.0, 1.6, 1.0 and 1.7 powers of ten. For the 16 metal-organics, hypothetical packings included, log10 of the calculated pressure over the measured one averaged +1.2, +1.9, +0.1 and +2.4, and 9 M(acac)3's entropies of sublimation were 12 to 20% too high, which r²SCAN+rVV10's high enthalpies offset. Hypothetical packings were off by 24% in 25 enthalpies and 15% in 6 temperatures, in rev-vdW-DF2. The worst temperature, ZrBr4's, was off by -44%."], "members": [{"member": "Al2(NMe2)4(Me)2 (NMe2 is C[N-]C; Me is [CH3-]) in P2_1/c, hypothetical, packed as its analogue in COD 4320545", "rev-vdW-DF2": 106.4, "r²SCAN-D4": 96.8, "r²SCAN+rVV10": 109.8, "PBE0-D4": 89.0}, {"member": "Al2(hmds)2(Me)2(NH2)2 (hmds is C[Si](C)(C)[N-][Si](C)(C)C; Me is [CH3-]; NH2 is [NH2-]) in P2_1/c, hypothetical, packed as its analogue in COD 4111422", "note": "Free Al2(hmds)2(Me)2(NH2)2 has 1 mode under 15 cm⁻¹ in size. Unless it's only a group's turning, such a mode swings too far in the harmonic model, and each may overstate the pressure two to four times.", "rev-vdW-DF2": 158.2, "r²SCAN-D4": 140.8, "r²SCAN+rVV10": 156.9, "PBE0-D4": 136.5}], "agreement": {"margin": 2.0, "all methods": {"on_each_member's_sign": {"agree": 2, "disagree": 0}, "on_each_pair's_order": {"agree": 1, "disagree": 0}}, "r²SCAN-D4 against rev-vdW-DF2": {"on_each_member's_sign": {"agree": 2, "disagree": 0}, "on_each_pair's_order": {"agree": 1, "disagree": 0}, "mean_difference": -13.5, "mean_absolute_difference_as_percent_of_the_mean_size": 10.2, "mean_absolute_difference_in_changes_between_members_as_percent_of_their_mean_size": 15.1}, "r²SCAN+rVV10 against rev-vdW-DF2": {"on_each_member's_sign": {"agree": 2, "disagree": 0}, "on_each_pair's_order": {"agree": 1, "disagree": 0}, "mean_difference": 1.05, "mean_absolute_difference_as_percent_of_the_mean_size": 1.8, "mean_absolute_difference_in_changes_between_members_as_percent_of_their_mean_size": 9.1}, "PBE0-D4 against rev-vdW-DF2": {"on_each_member's_sign": {"agree": 2, "disagree": 0}, "on_each_pair's_order": {"agree": 1, "disagree": 0}, "mean_difference": -19.5, "mean_absolute_difference_as_percent_of_the_mean_size": 14.8, "mean_absolute_difference_in_changes_between_members_as_percent_of_their_mean_size": 8.3}}}, {"quantity": "the temperature at which the crystal's vapour pressure is 133 Pa, in K", "methods_and_checks": ["Plane-wave PAW DFT in VASP 6.6.1, at 520 eV, without spin–orbit coupling. rev-vdW-DF2 relaxed the crystal, with its cell and in its starting symmetry unless a mode at Γ proved clearly unstable, and the free molecule. r²SCAN-D4, r²SCAN+rVV10 and, in all but the dearest crystals, PBE0-D4 are single points on those structures. The compound is taken to stay this crystal and to evaporate whole: melting, other crystal forms, the loss of a ligand and decomposition weren't calculated, so a value doesn't show that it can be sublimed. Every method shares rev-vdW-DF2's harmonic vibrations. The crystal has no thermal expansion or disorder, which overstates the entropy of sublimation and the pressure. The gas is ideal, with one conformer and any mirror image. Above its melting point the real pressure is the liquid's, which is lower. In a check against measurements, rev-vdW-DF2 met our marks for enthalpies and temperatures, but missed our mark for changes between like compounds. They're mostly halides, carbonyls, cyclopentadienyls and β-diketonates, with no amide or alkoxide. Some vibrations, single points and gases' shapes were redone after its first scores. On 69 measured crystals the enthalpy's mean error was 13% in rev-vdW-DF2, 13% in r²SCAN-D4, 19% in r²SCAN+rVV10 and 11% in PBE0-D4, with biases of +8%, +3%, +17% and +3%. Part of that is the measurements', as two of one compound differ by 13% on average, in the 39 that have several. In rev-vdW-DF2 the change between 92 like pairs was off by 14 kJ/mol (81% of its mean size), with the right sign in 40 of the 53 changes of 10 kJ/mol or more. On 29, the kelvins at which a measured pressure is reached were off by 8%, 12%, 8% and 12%, in that order of methods, and the pressures by a mean 1.0, 1.6, 1.0 and 1.7 powers of ten. For the 16 metal-organics, hypothetical packings included, log10 of the calculated pressure over the measured one averaged +1.2, +1.9, +0.1 and +2.4, and 9 M(acac)3's entropies of sublimation were 12 to 20% too high, which r²SCAN+rVV10's high enthalpies offset. Hypothetical packings were off by 24% in 25 enthalpies and 15% in 6 temperatures, in rev-vdW-DF2. The worst temperature, ZrBr4's, was off by -44%."], "members": [{"member": "Al2(NMe2)4(Me)2 (NMe2 is C[N-]C; Me is [CH3-]) in P2_1/c, hypothetical, packed as its analogue in COD 4320545", "rev-vdW-DF2": 384.0, "r²SCAN-D4": 347.0, "r²SCAN+rVV10": 396.0, "PBE0-D4": 319.0}, {"member": "Al2(hmds)2(Me)2(NH2)2 (hmds is C[Si](C)(C)[N-][Si](C)(C)C; Me is [CH3-]; NH2 is [NH2-]) in P2_1/c, hypothetical, packed as its analogue in COD 4111422", "note": "Free Al2(hmds)2(Me)2(NH2)2 has 1 mode under 15 cm⁻¹ in size. Unless it's only a group's turning, such a mode swings too far in the harmonic model, and each may overstate the pressure two to four times.", "rev-vdW-DF2": 454.0, "r²SCAN-D4": 402.0, "r²SCAN+rVV10": 450.0, "PBE0-D4": 389.0}], "agreement": {"margin": 5.0, "all methods": {"on_each_member's_sign": {"agree": 2, "disagree": 0}, "on_each_pair's_order": {"agree": 1, "disagree": 0}}, "r²SCAN-D4 against rev-vdW-DF2": {"on_each_member's_sign": {"agree": 2, "disagree": 0}, "on_each_pair's_order": {"agree": 1, "disagree": 0}, "mean_difference": -44.5, "mean_absolute_difference_as_percent_of_the_mean_size": 10.6, "mean_absolute_difference_in_changes_between_members_as_percent_of_their_mean_size": 21.4}, "r²SCAN+rVV10 against rev-vdW-DF2": {"on_each_member's_sign": {"agree": 2, "disagree": 0}, "on_each_pair's_order": {"agree": 1, "disagree": 0}, "mean_difference": 4.0, "mean_absolute_difference_as_percent_of_the_mean_size": 1.9, "mean_absolute_difference_in_changes_between_members_as_percent_of_their_mean_size": 22.9}, "PBE0-D4 against rev-vdW-DF2": {"on_each_member's_sign": {"agree": 2, "disagree": 0}, "on_each_pair's_order": {"agree": 1, "disagree": 0}, "mean_difference": -65.0, "mean_absolute_difference_as_percent_of_the_mean_size": 15.5, "mean_absolute_difference_in_changes_between_members_as_percent_of_their_mean_size": 0.0}}}]}